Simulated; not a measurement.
{"material": "bilayer TaNi₂Te₂", "family": "van der Waals bilayers", "design": {"layer": "TaNi2Te2"}, "joint": "bilayer TaNi₂Te₂", "method": "Two layers in vacuum, at 0 K, with their atoms and lattice relaxed in r²SCAN+rVV10 (PAW, 500 eV, and 700 eV for the lattice). They are also pressed up to 1.2 Å closer and relaxed again, and the lower minimum is kept. Stiffnesses are those between the layers' centres of mass, with each plane of atoms free to move as a whole, and that for shear is the mean of two directions. The parted layers keep the joint's lattice. Where a crystal has two unlike gaps that alternate, only one is calculated. Band gaps are found on a k-mesh, where any spin–orbit shift is r²SCAN's, and any shift to HSE06 is interpolated from a mesh that may be coarser. Energies and forces have no spin–orbit coupling or dipole correction. No other stacking, magnetic order or charge-density wave is sought.", "check_against_measurements": {"summary": "Against the shear modes of few-layer graphene, hBN and 18 stacks of chalcogenides, measured by Raman scattering or pump and probe, the mean shear stiffness was 38% off in a change between two of them, and it met the check's bar only without Bi₂Te₃ (Zhao et al., 2014), which had been set aside beforehand. It was too low in every case, and by 26 to 62% in the tellurides, among them MnBi₂Te₄ (Bartram et al., 2022), the only magnet or ternary, and one crystal's softer direction was threefold off (Froehlicher et al., 2017). Against breathing modes the normal stiffness was too low in 17 of 20 crystals, and most of its error is from Bi₂Te₃ and MnBi₂Te₄, whose measurements others contradict. The gap was 0.15 Å wider on average than 26 bulk crystals' (Crystallography Open Database), or 0.08 Å without the four whose outermost atoms are pnictogens. The work of separation missed its bar, and at 0.19 J/m² off in a change did no better than predicting none.", "properties": {"shear stiffness": {"bar": "met", "least_change_taken_as_resolved": "40%"}, "normal stiffness": {"bar": "missed, with an error in a change of 76% on all 20 crystals, against a bar of 28%, and 104% for predicting no change", "least_change_taken_as_resolved": "80%"}, "gap between the layers": {"bar": "missed, with an error in a change of 0.33 Å, against a bar of 0.15, and 0.64 for predicting no change", "least_change_taken_as_resolved": "0.35 Å"}}, "failed": {"work of separation": "an error in a change of 0.19 J/m², against a bar of 0.10 and 0.19 for predicting no change"}}, "start": "The layers began as they lie in a library's structure of the crystal, which a learned potential had relaxed. Their gap began at 3.53 Å. Once relaxed, they were pressed 1.2 Å closer and relaxed again, which led to the same energy, within 0.002 J/m².", "spins": "The spins began parallel. The cell's moment is 0.00 μB.", "k_mesh": [15, 9], "values": {"normal_stiffness_GPa_per_nm": 49.2, "breathing_mode_per_cm": 18.5, "breathing_mode_share_of_rigid_motion": 1.0, "shear_stiffness_GPa_per_nm": 16.5, "shear_modes_per_cm": [9.9, 11.5], "gap_between_outermost_nuclei_angstrom": 3.281, "nearest_atoms": "Te–Te", "nearest_distance_angstrom": 3.93, "work_of_separation_J_per_m2": 0.363, "rigid_pull_angstrom_and_J_per_m2": [[-0.3585, 0.0463], [-0.1785, 0.0098], [0.0015, 0.0], [0.1815, 0.0074], [0.3615, 0.0252], [0.5415, 0.0489], [0.7215, 0.0752], [0.9015, 0.1021], [1.0815, 0.1281]], "one_layer_as_it_lies_in_the_joint": {"method": "r²SCAN+rVV10 without spin–orbit coupling", "band_gap_eV": 0}, "bilayer": {"method": "r²SCAN+rVV10 without spin–orbit coupling", "band_gap_eV": 0}}, "structure_before_relaxing": {"lattice_angstrom": [[3.5765, 0.0, 0.0], [0.0, 6.4713, 0.0], [0.0, 0.0, 29.16]], "symbols": ["Ta", "Ni", "Ni", "Ta", "Te", "Ni", "Ni", "Te", "Te", "Te", "Ta", "Ta", "Ni", "Ni", "Te", "Ni", "Ni", "Te", "Te", "Te"], "positions_angstrom": [[2.682, 5.862, 9.621], [0.894, 4.603, 11.236], [0.894, 0.661, 11.213], [2.682, 2.626, 10.527], [0.894, 5.861, 7.331], [0.894, 3.897, 8.935], [0.894, 1.367, 8.913], [2.682, 5.879, 12.568], [0.894, 2.625, 12.817], [2.682, 2.643, 7.58], [0.894, 0.61, 19.539], [0.894, 3.845, 18.633], [2.682, 5.81, 17.947], [2.682, 1.868, 17.924], [0.894, 0.593, 16.592], [2.682, 5.104, 20.247], [2.682, 2.575, 20.225], [2.682, 0.611, 21.829], [2.682, 3.846, 16.343], [0.894, 3.828, 21.58]], "layer": [0, 0, 0, 0, 0, 0, 0, 0, 0, 0, 1, 1, 1, 1, 1, 1, 1, 1, 1, 1]}, "structure": {"lattice_angstrom": [[3.5519, 0.0, 0.0], [0.0, 6.4082, 0.0], [0.0, 0.0, 29.16]], "symbols": ["Ta", "Ni", "Ni", "Ta", "Te", "Ni", "Ni", "Te", "Te", "Te", "Ta", "Ta", "Ni", "Ni", "Te", "Ni", "Ni", "Te", "Te", "Te"], "positions_angstrom": [[2.664, 5.793, 9.775], [0.888, 4.547, 11.378], [0.888, 0.637, 11.362], [2.664, 2.589, 10.679], [0.888, 5.796, 7.512], [0.888, 3.845, 9.099], [0.888, 1.341, 9.089], [2.664, 5.808, 12.691], [0.888, 2.585, 12.939], [2.664, 2.595, 7.774], [0.888, 0.615, 19.383], [0.888, 3.819, 18.479], [2.664, 5.772, 17.797], [2.664, 1.861, 17.78], [0.888, 0.6, 16.467], [2.664, 5.067, 20.069], [2.664, 2.563, 20.06], [2.664, 0.612, 21.646], [2.664, 3.823, 16.22], [0.888, 3.813, 21.385]], "layer": [0, 0, 0, 0, 0, 0, 0, 0, 0, 0, 1, 1, 1, 1, 1, 1, 1, 1, 1, 1]}, "run_times": ["r²SCAN+rVV10 relaxation of the lattice in the DFT code, 2 runs (20 atoms): 770 to 1,651 s each on 16 vCPUs (AMD EPYC, Intel Xeon).", "r²SCAN+rVV10 relaxation, 3 runs (10 to 20 atoms): 84 to 195 s each on 16 vCPUs (AMD EPYC).", "r²SCAN+rVV10 single points, 78 runs (20 atoms): 46 to 393 s each on 16 vCPUs (AMD EPYC, Intel Xeon).", "r²SCAN+rVV10 band edges, 2 runs (10 to 20 atoms): 137 to 495 s each on 16 vCPUs (AMD EPYC, Intel Xeon)."]}